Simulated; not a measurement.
{"fragment": "Mo((CH3)3CN)2Cl2", "formula": "MoC8H18N2Cl2", "covered_by": "Si*, 20 in the cell, or 11.4 a nm²", "face": "Mo(110)", "about": "Part of a network of reactions for the thermal atomic layer deposition of Mo on itself. The slab was cut from the crystal at rev-vdW-DF2's lattice (a = 3.149 Å), and is 6.7 Å thick, with its lowest 50% of atoms held. In rev-vdW-DF2's tests of this slab with Cl, CO and an adatom, a finer k-mesh than the energies' moved an energy of adsorption by up to 0.03 eV (1.5%), a wider cell (where the site was the same) by 0.02 eV (0.8%), and more held layers by 0.02 eV (0.9%), where the percentages are of those energies' mean size. ", "method": "Plane-wave PAW DFT in our DFT code. rev-vdW-DF2 made the structures and vibrations, from starts that learned potentials proposed, and r²SCAN+rVV10, optB88-vdW and RPBE are single points on those structures. optB88-vdW is close kin to rev-vdW-DF2, so their agreement shows little. RPBE has no dispersion, so it binds large fragments too weakly, to the slab and to each other. A star marks what is adsorbed. Energies are electronic, with no zero-point energy unless they say so. PET-MAD ran with D3 dispersion. The slab is Mo100, with its lowest 50 atoms held, in a cell of 1.75 nm² by 27.5 Å, with a dipole correction. Its k-mesh is 2×2 shifted for structures and 3×3 for energies, which are extrapolated from a Gaussian smearing of 0.2 eV. Each energy had a search for lower electronic states. rev-vdW-DF2's also tested for a magnet, and the other methods have spin only where it found one. In a bond or a structure the slab's atoms are marked (s) and the layer's (l), and z is from the slab's highest atom under the layer alone. Atoms count as bonded within 1.22 times the sum of their covalent radii plus 0.1 Å, and hollows of different stacking aren't told apart. Wavenumbers are with the slab held still, so by the reduced mass the stretch of a bond to one of its atoms is too low, by up to about half where that atom is much the lighter. The layer is held still too, so the stretch of a heavy atom's bond to one of its light atoms can be several times too low. The layer serves as the surface. Its atoms stay near their places in the lowest arrangement found in which all touch the slab, and none of the slab's moves by over about 1.8 Å. Each energy is taken against that layer alone. Whatever the equation names is added to the whole layer. Whether such a layer would form, or last at a process's temperature, isn't tested here.", "the_layer_alone_in_rev-vdW-DF2": {"copies_by_their_bonds": {"Si to 3 Mo": 12, "Si to 4 Mo": 8}, "contacts_of_bonding_length_between_copies": {"Si–Si": 28}}, "known_errors": ["Against 9 binding energies of H, O and small molecules on Ru, Rh and Ir, derived from measurements, the mean absolute error was 0.33 eV (29% of the mean size) in rev-vdW-DF2, 0.49 (43%) in r²SCAN+rVV10, 0.33 (29%) in optB88-vdW and 0.29 (25%) in RPBE. In rev-vdW-DF2, all of them were too strong. RPBE's error is mostly that of NH₃ and two alkanes, which it binds too weakly or not at all. In rev-vdW-DF2, 7 differences between them of over 0.2 eV (0.61 on average) were 25% off, and 100% had the right sign. So rev-vdW-DF2 missed our pass mark (0.2 eV and 25%, with differences under 50% off and 85% right in sign). Trends between faces are barely tested. No measured case had a halogen, a precursor or a large ligand, or was on Mo or a compound.", "In all 26 whole reactions that were checked against tabulated enthalpies (of metal halides, carbonyls and RuO₄), all four methods put the way from the gaseous precursor to the film too far uphill, by a mean 1.6 to 1.9 eV a molecule (47% to 57% of the mean size). Their spread doesn't show this error, and how it's shared among the steps is unknown.", "That check is of clean faces. Among spectators only two values were checked, water's binding among O on Ru and CO's barrier to burning among O on Rh (with 0.44 of a layer, against the measured 0.5), and the mean absolute error was 0.18 eV (20% of the mean size) in rev-vdW-DF2, 0.33 (37%) in r²SCAN+rVV10, 0.18 (21%) in optB88-vdW and 0.27 (30%) in RPBE. These are too few for a pass.", "A lower arrangement may exist. A fragment that is no step's reactant has seldom had such a start.", "Of 161 random states and tops on covered faces, a search twice as long from another seed found one lower by over 0.1 eV for 29 (18%), by 1.12 eV at most, and only a higher one for 25. It found one for 1 of the 2 that had none.", "In 14 random cases with no spin in the narrower cells, VASP's r²SCAN+rVV10 gave the saddles' heights over their two ends within 0.008 eV of this program's on average (1.0% of their mean size), and 0.04 eV at worst."], "search": "The learned potential PET-MAD relaxed 112 starts, and then 96 changes to the lowest. The starts brought the free molecule down onto the layer, and as that could bond its centre to the surface, 72 more were docked. Another learned potential relaxed the lowest again, with more starts. DFT relaxed 4 of the proposed structures.", "reaction": "Mo((CH3)3CN)2Cl2(g) → Mo((CH3)3CN)2Cl2*", "its_energy_eV": {"covered": {"rev-vdW-DF2": -2.53, "r²SCAN+rVV10": -3.04, "optB88-vdW": -2.55, "RPBE": 0.31, "range": "3.35 eV, 159% of their mean size (0.51 eV without RPBE)", "signs": "differ, but only by RPBE's"}, "clean": {"rev-vdW-DF2": -5.53, "r²SCAN+rVV10": -6.12, "optB88-vdW": -5.54, "RPBE": -2.32}}, "rise_from_the_clean_face_eV": {"rev-vdW-DF2": 3.0, "r²SCAN+rVV10": 3.08, "optB88-vdW": 2.99, "RPBE": 2.63, "range": "0.45 eV, 15% of their mean size (0.09 eV without RPBE)", "signs": "agree"}, "in_rev-vdW-DF2": {"bonded": "Mo to 4 Si; N to 1 Si (×2); Cl to 1 Si", "bonded_on_the_clean_face": "Mo to 3 Mo; N to 1 Mo (×2); Cl to 3 Mo (×2)", "bonds_to_the_slab_Å": {"Mo1–Si(l)": [2.56, 2.56, 2.73, 3.01], "N15–Si(l)": [1.72], "N29–Si(l)": [1.74], "Cl31–Si(l)": [2.31]}, "own_bonds_Å": {"C2–C6": 1.53, "C6–C7": 1.53, "C6–C11": 1.54, "Mo1–N15": 2.0, "C6–N15": 1.49, "C16–C20": 1.53, "C20–C21": 1.54, "C20–C25": 1.54, "Mo1–N29": 2.0, "C20–N29": 1.5, "Mo1–Cl30": 2.35, "Mo1–Cl31": 2.61}, "bader_charge_e": -2.14, "bader_charges_e": {"Mo1": 1.3, "C2": 0.01, "C6": 0.35, "C7": 0.01, "C11": 0.01, "N15": -1.51, "C16": 0.01, "C20": 0.34, "C21": -0.01, "C25": 0.01, "N29": -1.51, "Cl30": -0.53, "Cl31": -0.63}, "work_function_eV": {"the_layer_alone": 5.12, "with_it": 4.54}, "structure_Å": "Mo1 0.00 0.00 3.76; C2 2.83 3.24 4.40; H3 3.12 4.05 5.08; H4 3.58 2.43 4.49; H5 2.87 3.62 3.37; C6 1.43 2.72 4.76; C7 1.49 2.13 6.17; H8 2.23 1.33 6.24; H9 0.51 1.77 6.50; H10 1.80 2.93 6.86; C11 0.42 3.87 4.74; H12 0.38 4.33 3.74; H13 -0.59 3.51 4.98; H14 0.70 4.65 5.46; N15 0.99 1.74 3.72; C16 2.28 -3.28 4.98; H17 2.68 -3.61 5.95; H18 1.31 -3.77 4.81; H19 2.99 -3.61 4.20; C20 2.13 -1.76 4.99; C21 1.17 -1.39 6.14; H22 0.27 -2.02 6.14; H23 0.86 -0.33 6.11; H24 1.69 -1.52 7.10; C25 3.49 -1.09 5.23; H26 3.83 -1.31 6.26; H27 3.44 0.00 5.11; H28 4.25 -1.47 4.53; N29 1.55 -1.27 3.69; Cl30 -1.65 0.91 5.17; Cl31 -1.46 -2.12 4.21; Si(l) -1.16 -1.47 2.01; Si(l) 1.92 -1.53 2.01; Si(l) -1.40 1.05 1.89; Si(l) 1.01 1.84 2.01"}, "doubts": ["Some of these results are doubtful; see the notes after them."], "notes_on_the_results": {"doubts": ["Mo((CH3)3CN)2Cl2* moves an atom of the slab or the layer by 0.9 Å, so it doesn't simply lie on the face as that was cut.", "In rev-vdW-DF2 1 of 4 starts of Mo((CH3)3CN)2Cl2* didn't stay as they were. The lowest of those became Mo((CH3)3CN)2Cl* + Cl*, 0.18 eV above the given state, which may be short-lived.", "In rev-vdW-DF2 1 of 5 starts of Mo((CH3)3CN)2Cl2* on the clean face didn't stay as they were. The lowest of those became Mo((CH3)3CN)2Cl* + Cl*, 0.01 eV below the given state, which may be short-lived.", "On PET-MAD 58 of 112 starts of Mo((CH3)3CN)2Cl2* on the clean face broke up, so it may split as it lands. Its state is only the lowest that stayed whole."]}, "run_times": ["a search for a fragment's layers with the learned potential PET-MAD (137 atoms): 3,176 s on 16 vCPUs (AMD EPYC).", "anneals by molecular dynamics, and relaxations with a learned potential, and not DFT (120 atoms): 84 s on one shared H100.", "relaxations with a learned potential, and not DFT, 2 runs (120 to 151 atoms): 1 to 24 s each on one shared H100.", "rev-vdW-DF2 relaxation of a slab in our DFT code, 9 runs (120 to 151 atoms): 150 to 2,749 s each on 16 vCPUs (AMD EPYC, Intel Xeon).", "rev-vdW-DF2 single point on a slab in our DFT code, with a search for lower electronic states, 2 runs (120 atoms): 117 to 469 s each on 16 vCPUs (AMD EPYC).", "a search for a fragment's poses with the learned potential PET-MAD (151 atoms): 2,108 s on 16 vCPUs (AMD EPYC).", "a run of our DFT code that needed more memory, 2 runs (120 to 151 atoms): 392 to 650 s each on 16 vCPUs (Intel Xeon).", "rev-vdW-DF2 single point on a slab in our DFT code, with a search for lower electronic states, 2 runs (120 to 151 atoms): 299 to 312 s each on 32 vCPUs (AMD EPYC).", "r²SCAN+rVV10 single point on a slab in our DFT code, with a search for lower electronic states, 2 runs (120 to 151 atoms): 321 to 708 s each on 16 vCPUs (AMD EPYC, Intel Xeon).", "optB88-vdW single point on a slab in our DFT code, with a search for lower electronic states, 2 runs (120 to 151 atoms): 171 to 476 s each on 16 vCPUs (AMD EPYC, Intel Xeon).", "RPBE single point on a slab in our DFT code, with a search for lower electronic states, 2 runs (120 to 151 atoms): 98 to 358 s each on 16 vCPUs (AMD EPYC, Intel Xeon).", "rev-vdW-DF2 force constants of an adsorbate by finite differences in our DFT code, 6 runs (151 atoms): 1,398 to 3,658 s each on 16 vCPUs (AMD EPYC, Intel Xeon)."]}